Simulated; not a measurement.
{"formula": "FeGa3", "space_group": "P4_2/mnm", "property": "the elastic constants, and the bulk, shear and Young's moduli, in a hybrid", "method": {"name": "small strains in a hybrid, starting from the crystal as relaxed in HSEsol", "program": "dft", "run_in": "HSEsol", "as_run": ["The DFT code strained the relaxed crystal in HSEsol. Its stresses are corrected for a coarse k-mesh by runs of r²SCAN."], "in_general": "The crystal is strained slightly along each independent direction, in the hybrid that relaxed it and its own magnetic order. Each cell's atoms are relaxed on a coarse k-mesh, and r²SCAN's change of stress on a fine one corrects for that, except in a magnetic or correlated insulator, or where a strain nearly closes r²SCAN's gap. The moduli are Hill's means at 0 K. The DFT code relaxes the crystal and each strained cell's atoms, and gives the stresses. Our own scripts combine them and fit the constants."}, "notes": ["The DFT code strained the relaxed crystal in HSEsol. Its stresses are corrected for a coarse k-mesh by runs of r²SCAN."], "values": {"bulk_modulus_in_GPa": 132, "shear_modulus_in_GPa": 86, "Young's_modulus_in_GPa": 211}, "structure": {"cell": {"a": 6.13, "c": 6.394}, "sites": [["Fe", "4f", 0.1562, 0.1562, 0], ["Ga", "4c", 0, 0.5, 0], ["Ga", "8j", 0.3454, 0.3454, 0.2627]], "relaxed_in": "HSEsol", "starting_structure": "a measured one from the Crystallography Open Database"}, "notes_on_the_results": {"notes": ["Elastic constants in GPa (atoms relaxed under strains of about 1%, x along a and y in the plane of a and b): C₁₁ = 248, C₁₂ = 74.9, C₁₃ = 92.4, C₃₃ = 179, C₄₄ = 105, C₆₆ = 97.9.", "A polycrystal, by Hill's mean: bulk modulus 132 GPa, shear modulus 85.8 GPa, Young's modulus 211 GPa, Poisson's ratio 0.23.", "Held at the hybrid's lattice and not its own, and with its atoms relaxed, r²SCAN gives a bulk modulus of 137 GPa and a shear modulus of 81.5 GPa."]}, "run_times": {"this_calculation": ["r²SCAN relaxation in a fixed cell for the elastic constants, 5 runs (16 atoms, 250 k-points, 4 steps): 33 to 53 s each on 16 vCPUs (AMD EPYC), summing to 3.7 min.", "HSEsol relaxation in a fixed cell for the elastic constants, 4 runs (16 atoms, 3×3×3 k-mesh): from 97 s to 2.5 min (both of those: 4 steps) on 16 vCPUs (AMD EPYC), summing to 8.4 min.", "r²SCAN single point for the elastic constants, 6 runs (16 atoms): from 5 s (3×3×3 k-mesh) to 48 s (250 k-points) on 4 vCPUs, summing to 95 s.", "r²SCAN single point for the elastic constants, 2 runs (16 atoms, 250 k-points): 12 to 14 s each on 16 vCPUs (AMD EPYC).", "Together these used 3.5 vCPU-hours."]}}